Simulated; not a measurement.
{"formula": "La2CoIr3As4", "space_group": "P-4m2", "property": "altermagnetism and spin splitting", "method": {"name": "r²SCAN", "program": "dft", "known_error": "Its classing of a given order agreed with a second analysis for all 137 antiferromagnets in our tests, so it is as sure as the calculated order and structure."}, "notes": ["In the calculated order, spins are opposed in all of the Co–Co pairs at 4.36 Å and in none at 6.17 Å. The real crystal's pattern can be another.", "The values leave out spin–orbit coupling.", "The remaining notes are on the crystal's structure and ground state.", "r²SCAN puts the magnetic metals Cr, Fe and Co too low in energy beside many of their compounds, so one that has been made can seem unstable, most of all where that element is among its competing phases.", "r²SCAN can give a metal moments that are too large, or that the real one lacks, and can choose the wrong order."], "structure": {"cell": {"a": 4.362, "c": 9.753}, "sites": [["La", "2g", 0, 0.5, 0.2526], ["Co", "1a", 0, 0, 0], ["Ir", "1b", 0.5, 0.5, 0], ["Ir", "2g", 0, 0.5, 0.6157], ["As", "1c", 0.5, 0.5, 0.5], ["As", "1d", 0, 0, 0.5], ["As", "2g", 0, 0.5, 0.8725]], "relaxed_in": "r²SCAN", "starting_structure": "a calculated one from the Alexandria database"}, "values": {"is_altermagnet": false, "largest_spin_moment_within_a_sphere_μB": 1.53}, "ground_state": {"method": "r²SCAN", "program": "dft", "energy_above_hull_meV_per_atom": 39, "magnetic_order": "antiferromagnetic"}, "notes_on_the_results": {"notes": ["It isn't an altermagnet, since a translation takes one spin's atoms to the other's, which makes the two spins' bands the same at every k-point. None of the orders that were searched is one."]}}